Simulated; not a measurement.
{"property": "capture of carriers at a defect's level", "host": "β-Si₃N₄", "formula": "Si3N4", "space_group": "P6_3/m", "defect": "Tc on a site of Si", "symbol": "Tc_Si", "level": "(-3/-4)", "method": "Every value is calculated by DFT, and not measured, in our plane-wave PAW DFT code. Each is under its method's name: the screened hybrid HSE06; DD-r²SCAN, which is r²SCAN with a share of 1/ε∞ = 0.248 of unscreened exact exchange; the middle-range hybrid HISS; or plain r²SCAN, whose gap is too narrow. The cell has 168 sites, on r²SCAN's lattice, with one mean-value k-point and smooth cutoffs centred on 480 eV (HSE06 and HISS) and 510 eV (DD-r²SCAN and r²SCAN). Each charge's start came from a search of many sites, shapes and spins in r²SCAN and HSE06. HSE06 relaxed those starts. To find two states that a downhill path joins, one charge's structure is then given the other charge and relaxed. Each method relaxed both states at those spins, and followed each along the line through the minima, with closed shells kept unpolarised. Lower electronic states were searched for at both minima's structures, and not at the other points. The points take a looser SCF tolerance than the default, which moved a test's energy by under 0.2 meV. Where the carrier leaves its orbital on the defect, the difference of the two curves is extended as a straight line. Levels have Kumagai and Oba's correction (Phys. Rev. B 89, 195205), and count from that method's own band edges. The ions beyond the cell are added, as a second vibration that a point charge displaces, to the relaxation energies, Huang–Rhys factors, light, barriers and cross-sections. Cross-sections follow Alkauskas, Yan and Van de Walle (Phys. Rev. B 90, 075202), on each method's anharmonic curves. All take HSE06's electron–phonon coupling with the bands within 26 meV of the edge, uncorrected for the cell's charge, and a point charge's Sommerfeld factor at HSE06's harmonic mean mass. That analysis is by our own code. There is no spin–orbit coupling, dispersion term, vibrational entropy or narrowing of the gap by vibrations.", "lab_check": {"result": "This kind missed most of the marks that were set before it was compared with measurements. Only its levels passed. The figures are HSE06's, mostly for Si, Ge and GaN, and no gate oxide or silicon nitride was checked.", "levels": "Passed in HSE06 and DD-r²SCAN, and missed in the other two. 55 of 57 were found, and missed by 0.13 eV on average (10% of the gap), and by up to 0.67. DD-r²SCAN's missed by 0.13, HISS's by 0.18 and r²SCAN's by 0.28. Differences within a host missed by 0.14 eV, which is 90% of their mean size, though those over 0.2 eV had the right sign in 93% of pairs. The only three in oxides (Ga₂O₃ and ZnO) were all about 0.4 eV too shallow (34 to 71% of their depth). HSE06's gaps of GaN and AlN are 8% too narrow, and the other hybrids' 5 to 16% too wide. Oxides' gaps may be further off.", "relaxation_energies": "Missed. 20 were too large by 0.17 eV on average (53% of the measured mean), as an offset and not a factor, and the other hybrids' were larger still. In GaN about 0.07 eV of that comes from how the measured ones are defined. Changes within a host were good to 28%, and those over 0.1 eV had the right sign in 96% of pairs. Ten phonon energies were 37% too low, largely as they leave out the ions beyond the cell.", "light": "Missed. All 16 energies were too low, by 0.45 eV on average (17%; DD-r²SCAN's missed by 12% and HISS's by 11%) and by up to 1.3 in ZnO, though changes over 0.2 eV within a host all had the right sign. Ten widths in GaN were within 11% on average, but their order was unreliable.", "cross_sections": "Missed badly. 30 of 44 got a value. The 16 that release under three times their relaxation energy were off by a median factor of 10, and by up to 10⁵. The other 14 were off by a median factor of about 6,000, and by up to 10¹⁰ or more, nearly all too low, as were all 7 at attractive centres.", "barriers": "Missed. The cross-sections' own had a value for only 11, which missed by 0.02 eV on average, or as much as their size. Of the 16 classical barriers on the curves, 8 were under 0.1 eV, and the rest were 0.12 to 2.3 eV. So a high barrier or a small cross-section here doesn't show that the real capture is slow."}, "known_error": "A random sample, of 69 levels of 25 defects, was repeated in HSE06 in a cell about twice as large, at one k-point. In gaps over 2 eV the levels moved by 0.3% of the gap on average, the relaxation energies by 1.5% of their mean and the barriers by 5% of theirs. In narrower gaps those were 1.3%, 7% and 27%, the last mostly in a few cases. Cross-sections typically moved under twofold, but at worst by over 10⁵ (in Ge). By the later, fuller set of those repeats, about one in nine distances between the minima, and one in seven Huang–Rhys factors, moved by 10% or more. Searching 26 crossings in all coordinates changed their barriers by about 20% of their mean, and lowered 5 by over 0.1 eV. In a small cell, VASP's HSE06 repeated 172 sums of the two relaxation energies to 0.3% of their mean in the wider gaps, and to 0.5% in the narrower. In one more it ended in another electronic state, and was 55% higher. A barrier that rests on an extended curve is rough. Searching 47 defects again, with three times the random moves, found a state that was over 0.1 eV lower at 5 of their 154 stable charges (3%), all in oxides.", "definitions": "Q is the mass-weighted distance along the straight line from the higher charge's minimum (x = 0) to the lower's (x = 1). A charge's relaxation energy is its energy at the other's structure above its own minimum. Its phonon energy is from the cell's curvature along Q about that minimum, and its Huang–Rhys factor counts the phonons in its relaxation. A barrier on the curves is the least classical energy at which the two states meet, with the carrier at its band's edge. Tunnelling or a crossing off the line can make a real activation energy far lower, and a repulsive centre's field adds to it. Marcus's is (released − λ)²/4λ, for the mean relaxation energy λ, where the two are within twofold. A capture is inverted if it releases more than the final charge's relaxation energy. Light's energies are vertical ones, between the level and that band's edge. They're given where they lie in the gap and both charges keep the carrier on the defect, and don't show that it glows. A width is at half height, for a Gaussian. It takes one vibration along the line for all those in the cell, and so is narrower than they would give wherever soft and stiff ones both take part. A cross-section is for direct capture by many phonons alone, into one final structure, and is the coefficient over √(3kT/m), with the density-of-states mass. It leaves out capture through excited or hydrogen-like states, other vibrations, Auger capture and light, so a real one can be far larger. The carrier is taken to be in its band, though many oxides trap holes by themselves. A host's atom between the sites, with an empty site beside it, has sometimes just swung aside by about 1 Å, with its bonds whole. A small v is a vacancy.", "notes_with_values_in_HSE06_unless_they_name_another_method": ["Some of these results are doubtful; see the notes after them."], "band_gap_eV": {"HSE06": 5.77, "DD-r²SCAN": 6.95, "HISS": 6.62, "r²SCAN": 4.99}, "level_above_valence_band_eV": {"HSE06": 3.73, "DD-r²SCAN": 4.08, "HISS": 3.97, "r²SCAN": 3.23}, "distance_between_the_minima_u½Å": {"HSE06": 4.48, "DD-r²SCAN": 4.76, "HISS": 4.83, "r²SCAN": 4.37}, "longest_move_of_an_atom_Å": {"HSE06": 0.71, "DD-r²SCAN": 0.78, "HISS": 0.79, "r²SCAN": 0.69}, "part_of_each_relaxation_energy_from_ions_beyond_the_cell_eV": 0.21, "states": [{"charge": -3, "net_spin_μB": 2, "structure_in_HSE06": "One Si lies between the sites, with 4 N at 1.71 to 1.79 Å. One N lies between the sites, with 1 Tc at 1.76 Å and 1 Si at 1.79 Å. One Tc lies 0.80 Å from a 4-fold site of Si, with 4 N at 1.76 to 2.35 Å and 2 Si at 2.48 Å. A 3-fold site of N is empty, 3.93 Å from the Si, 2.18 Å from the N and 1.21 Å from the Tc. A 4-fold site of Si is empty, 1.09 Å from the Si, 2.88 Å from the N and 4.22 Å from the Tc. The two empty sites are 5.00 Å apart.", "relaxation_energy_eV": {"HSE06": 1.36, "DD-r²SCAN": 1.37, "HISS": 1.42, "r²SCAN": 1.24}, "phonon_energy_meV": {"HSE06": 51, "DD-r²SCAN": 54, "HISS": 55, "r²SCAN": 50}, "Huang_Rhys_factor": {"HSE06": 24.0, "DD-r²SCAN": 23.0, "HISS": 24.0, "r²SCAN": 22.0}}, {"charge": -4, "net_spin_μB": 3, "structure_in_HSE06": "One Si lies between the sites, with 4 N at 1.72 to 1.77 Å. One N lies between the sites, with 2 Si at 1.72 to 1.75 Å and 1 Tc at 2.03 Å. One Tc lies 0.69 Å from a 4-fold site of Si, with 4 N at 2.03 to 2.20 Å and 2 Si at 2.48 Å. A 3-fold site of N is empty, 3.81 Å from the Si, 2.18 Å from the N and 1.15 Å from the Tc. A 4-fold site of Si is empty, 1.22 Å from the Si, 2.94 Å from the N and 4.40 Å from the Tc. The two empty sites are 5.00 Å apart. Of the host's other atoms, these have drawn apart: Si–N from 1.73 to 2.47 Å.", "relaxation_energy_eV": {"HSE06": 1.22, "DD-r²SCAN": 1.29, "HISS": 1.4, "r²SCAN": 1.07}, "phonon_energy_meV": {"HSE06": 56, "DD-r²SCAN": 59, "HISS": 60, "r²SCAN": 55}, "Huang_Rhys_factor": {"HSE06": 20.0, "DD-r²SCAN": 20.0, "HISS": 22.0, "r²SCAN": 17.0}}], "electron_capture": {"reaction": "Tc_Si(-3) + e⁻ → Tc_Si(-4)", "centre": "repulsive", "energy_released_eV": {"HSE06": 2.03, "DD-r²SCAN": 2.87, "HISS": 2.66, "r²SCAN": 1.75}, "Marcus's_barrier_eV": {"HSE06": 0.11, "DD-r²SCAN": 0.45, "HISS": 0.27, "r²SCAN": 0.08}, "emitted_light_eV": {"HSE06": 0.82, "DD-r²SCAN": 1.58, "HISS": 1.26, "r²SCAN": 0.68}, "its_width_at_0_K_eV": {"HSE06": 0.45, "DD-r²SCAN": 0.44, "HISS": 0.44, "r²SCAN": 0.43}, "absorbed_light_that_frees_the_carrier_eV": {"HSE06": 3.4, "DD-r²SCAN": 4.25, "HISS": 4.08, "r²SCAN": 2.99}, "doubts_on_the_cross_section": "The coupling along the line is very weak, as it is where symmetry forbids it, so other vibrations, or a band just past the edge, may carry the capture. A point charge overstates the repulsion of so heavy or weakly screened a carrier.", "direct_multiphonon_cross_section_at_300_K_cm²": {"HSE06": "under 1e-24", "DD-r²SCAN": "under 1e-24", "HISS": "under 1e-24", "r²SCAN": "under 1e-24"}, "in_HSE06": {"coupling_eV_per_u½Å": 0.0006, "coupling_taken_at": "Tc_Si(-4)", "Sommerfeld_factor_at_300_K": 1.1e-07}}, "hole_capture": {"reaction": "Tc_Si(-4) + h⁺ → Tc_Si(-3)", "centre": "attractive", "energy_released_eV": {"HSE06": 3.73, "DD-r²SCAN": 4.08, "HISS": 3.97, "r²SCAN": 3.23}, "barrier_on_the_curves_eV": {"HSE06": "not found, as too few points count", "DD-r²SCAN": "not found, as too few points count", "HISS": "not found, as too few points count", "r²SCAN": "not found, as too few points count"}, "Marcus's_barrier_eV": {"HSE06": 1.16, "DD-r²SCAN": 1.42, "HISS": 1.15, "r²SCAN": 0.94}, "emitted_light_eV": {"HSE06": 2.37, "DD-r²SCAN": 2.7, "HISS": 2.54, "r²SCAN": 1.99}, "its_width_at_0_K_eV": {"HSE06": 0.45, "DD-r²SCAN": 0.46, "HISS": 0.47, "r²SCAN": 0.43}, "absorbed_light_that_frees_the_carrier_eV": {"HSE06": 4.95, "DD-r²SCAN": 5.37, "HISS": 5.37, "r²SCAN": 4.3}, "no_cross_section": "The curves give none."}, "agreement_between_methods": {"the_level_lies": {"in the gap's upper half": "HSE06, DD-r²SCAN, HISS and r²SCAN"}, "the_electron's_capture_is": {"inverted": "HSE06, DD-r²SCAN, HISS and r²SCAN"}, "the_hole's_capture_is": {"inverted": "HSE06, DD-r²SCAN, HISS and r²SCAN"}, "range_of_λ_among_the_hybrids_as_percent_of_its_mean": 9}, "atoms_in_HSE06": {"orbital_that_takes_the_carrier": "By Löwdin's projections at x = 0.5 and one k-point, which can make like atoms differ, it has 48% on N1 (mostly p) and 32% on Tc1 (mostly d), and 0% on the half of the atoms that is furthest from the defect.", "bonds_and_near_distances_that_change_most_Å_from_-3_to_-4": ["Si4–N1 2.633 → 1.754", "Si4–N9 1.760 → 2.465", "N1–Tc1 1.763 → 2.027", "N8–Tc1 2.354 → 2.197", "Si1–N1 1.787 → 1.715", "Si5–N9 1.724 → 1.657"], "columns": "atom | place at x = 0, in Å from the defect's middle | move to x = 1, in Å | moments at x = 0 and 1, in μB | Bader charges likewise", "nearest_atoms": ["Si1 | -0.60 1.43 0.00 | -0.04 -0.13 0.00 | 0.03 0.03 | 3.17 3.17", "Tc1 | 1.13 -1.28 0.00 | 0.11 -0.14 0.00 | 1.49 2.35 | 1.22 1.19", "Si2 | -0.19 -2.77 1.48 | 0.04 -0.03 0.05 | 0.03 0.03 | 2.25 2.24", "Si3 | -0.19 -2.77 -1.48 | 0.04 -0.03 -0.05 | 0.03 0.03 | 2.26 2.24", "N2 | 1.06 1.86 0.00 | -0.05 -0.07 0.00 | 0.02 0.01 | -2.39 -2.40", "N3 | -1.46 1.81 1.46 | -0.02 0.04 0.00 | 0.00 0.01 | -2.38 -2.39", "N4 | -1.46 1.82 -1.46 | -0.02 0.04 0.00 | 0.00 0.01 | -2.39 -2.39", "N5 | -0.49 4.30 0.00 | -0.01 0.03 0.00 | 0.00 0.00 | -2.31 -2.31", "N6 | 2.00 -0.28 1.64 | -0.04 -0.01 0.01 | 0.07 0.08 | -2.19 -2.21", "N7 | 2.00 -0.28 -1.64 | -0.04 -0.01 -0.01 | 0.07 0.08 | -2.19 -2.21", "N8 | 3.23 -2.36 -0.01 | -0.01 -0.02 0.00 | 0.01 0.05 | -2.25 -2.22", "Si4 | -2.63 -1.67 0.00 | 0.61 0.35 0.00 | 0.01 0.02 | 3.17 3.16", "N9 | -4.25 -2.34 0.01 | -0.01 0.01 0.00 | 0.00 0.00 | -2.39 -2.30", "Si5 | -5.62 -1.29 0.01 | 0.04 -0.04 0.00 | 0.00 0.00 | 3.19 3.17"]}, "curves_in_HSE06": {"columns": "x | Q in u½Å | the cell's energy in eV above its own minimum, of Tc_Si(-3) | of Tc_Si(-4). Brackets mark a point that the curve leaves out, as one charge's electrons are changing their state there or before it, and a dash one that wasn't obtained.", "points": ["-0.48 | -2.13 | 2.657 | 4.617", "-0.38 | -1.68 | 1.444 | 3.211", "-0.27 | -1.20 | 0.628 | 2.180", "-0.19 | -0.84 | 0.279 | 1.674", "0.00 | 0.00 | 0.000 | 1.010", "0.17 | 0.75 | 0.128 | 0.786", "0.33 | 1.49 | 0.378 | 0.680", "0.50 | 2.24 | 0.610 | 0.555", "0.67 | 2.99 | 0.772 | 0.359", "0.83 | 3.73 | 0.907 | 0.129", "1.00 | 4.48 | 1.154 | 0.000", "1.19 | 5.34 | (1.872) | 0.355", "1.24 | 5.56 | – | 0.619", "1.33 | 5.98 | – | 1.452", "1.42 | 6.34 | – | 2.671"]}, "host_crystal": {"primitive_cell_Å": ["0.0000 0.0000 -2.9061", "3.8027 -6.5865 0.0000", "-7.6055 0.0000 0.0000"], "supercell_matrix": [[0, 2, 1], [0, 1, -1], [-4, -1, 0]], "nearest_image_Å": 13.2, "means_over_directions_in_r²SCAN": {"optical_permittivity": 4.02, "static_permittivity": 7.75, "mean_longitudinal_optical_phonon_meV": 130}, "masses_of_one_band_and_valley_in_HSE06": {"electron": {"density_of_states": 0.71, "harmonic_mean": 0.47}, "hole": {"density_of_states": 1.0, "harmonic_mean": 0.96}}}, "notes_on_the_results": {"notes_with_values_in_HSE06_unless_they_name_another_method": ["This Tc_Si(-3) lies 1.17 eV above the lowest that was found at that charge, which has a net spin of 0 μB against this one's 2. The level between the two charges' lowest states is at 4.90 eV from the valence band's edge.", "Tc_Si(-3) is never the lowest charge (a negative U), by at least 0.32 eV: -2 and -5 are equal at 4.92 eV from the valence band's edge.", "Tc_Si(-4) is never the lowest charge (a negative U), by at least 0.31 eV: -2 and -5 are equal at 4.92 eV from the valence band's edge.", "At the other charge's structure Tc_Si(-4) has a lower electronic state than the one whose values are given: by 0.05 eV in HSE06 (net spin 1 μB).", "One carrier changes the net spin by only 1 μB, so no single capture joins the two charges' lowest states.", "In HSE06, DD-r²SCAN, HISS and r²SCAN the charge correction of Tc_Si(-4) is large or fits poorly, so the level is less sure.", "In HSE06, DD-r²SCAN, HISS and r²SCAN an atom moves by over 0.6 Å, so one straight vibration describes the change only roughly."]}, "run_times": ["HSE06 relaxation and search for lower electronic states in our DFT code, 4 runs (168 atoms): 23 to 34 s each on one H100.", "HSE06 in our DFT code: both charges' relaxations, the points of both curves, and the searches for lower electronic states (168 atoms): 223 s on one H100.", "HSE06 relaxation of the perfect supercell, and band edges in the primitive cell, in our DFT code (168 atoms): 27 s on one H200.", "HSE06 electron–phonon couplings with the band edges in our DFT code (168 atoms): 132 s on one H100.", "DD-r²SCAN in our DFT code: both charges' relaxations, the points of both curves, and the searches for lower electronic states (168 atoms): 293 s on one H100.", "DD-r²SCAN relaxation of the perfect supercell, and band edges in the primitive cell, in our DFT code (168 atoms): 17 s on one H200.", "HISS in our DFT code: both charges' relaxations, the points of both curves, and the searches for lower electronic states (168 atoms): 305 s on one H100.", "HISS relaxation of the perfect supercell, and band edges in the primitive cell, in our DFT code (168 atoms): 37 s on one H200.", "r²SCAN in our DFT code: both charges' relaxations, the points of both curves, and the searches for lower electronic states (168 atoms): 770 s on 32 vCPUs (AMD EPYC).", "r²SCAN relaxation of the perfect supercell, and band edges in the primitive cell, in our DFT code (168 atoms): 12 s on 32 vCPUs (AMD EPYC)."]}